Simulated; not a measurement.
{"material": "amorphous Ta₀.₆Al₀.₄O₂.₁ on GaN", "family": "amorphous insulators on GaN and silicon carbide", "design": {"channel": "GaN", "host": "Ta", "guest": "Al", "share": 0.4, "nitrogen": 0}, "what": "one cell of amorphous Ta₀.₆Al₀.₄O₂.₁", "formula": "Al14Ta20O71", "method": "Quenched from the melt with the learned potential PET-MAD, which also gave the vibrations, and relaxed with its cell in r²SCAN (our DFT code). The gap with vibrations is from one snapshot, so its difference from the gap at rest is noisy. A gap is at Γ. It passes over one filled level for every 20 anions, and up to as many empty ones that are spread over fewer than ten atoms. The optical permittivity is from r²SCAN in VASP.", "check_against_measurements": {"summary": "Barriers for holes were compared with 18 photoemission values from three groups, mostly of simple oxides on GaN. A change of insulator within one group's values was 0.63 eV off, against 1.03 eV for predicting no change, but among the metal oxides alone it was hardly better than predicting no change. Barriers for electrons failed the same check (1.6 eV off, no better than no change), and oxynitrides, the interface's own dipole and the other properties are unchecked.", "properties": {"barrier for holes": {"bar": "missed, with an error in a change of 0.63 eV, where 0.5 was allowed and predicting no change gives 1.03", "least_change_taken_as_resolved": "0.65 eV"}}, "failed": {"barrier for electrons": "an error in a change of 1.63 eV, against a bar of 0.50 and 1.60 for predicting no change"}}, "known_limit": "Against 12 measured cases on GaN and SiC, ten of this method's conduction edges were within about 0.8 eV, as often high as low. MgO's was about 3 eV too low, and that of an oxide of Al and Ti 1.5 eV too high. So a change in the barrier for electrons between insulators was no better than predicting none.", "caveats": ["By our own rule, a cell is partly crystallised if its cations' strongest Bragg peak is over half a perfect crystal's. Glassy ones have 0.15 to 0.4 of it, and some lie between.", "The hybrid's gaps of these glasses can miss those of real films by about 2 eV either way. Silica's is 9.9 eV against a measured 8.9 (Afanas'ev and Stesmans, 2000), and MgO's barriers on GaN are 2.3 eV for holes and 0.1 for electrons, against a measured 1.2 and 2.8 (Supardan and colleagues, 2019)."], "quench_ps": 13.8, "partly_crystallised": false, "density_g_cm3": 5.798, "optical_permittivity_zz": 3.422, "gap_ev": {"r2scan": 4.271, "hse06": 5.372, "dielectric_dependent_pbe0": 6.547, "dielectric_dependent_pbe0_with_vibrations": 6.363}, "cations": {"Al": {"anions_around": 4.5, "median_bond_angstrom": 1.815}, "Ta": {"anions_around": 5.55, "median_bond_angstrom": 1.964}}, "largest_force_left_ev_angstrom": 0.02, "structure_from_learned_potential": {"lattice_angstrom": [[11.387, 0.0, 0.0], [0.0, 11.387, 0.0], [0.0, 0.0, 11.387]], "sites_fractional": [["O", 0.9355, 0.2723, 0.7239], ["O", 0.8835, 0.9476, 0.3757], ["O", 0.4539, 0.5945, 0.1317], ["O", 0.2002, 0.5174, 0.7724], ["O", 0.884, 0.732, 0.8909], ["O", 0.1449, 0.8428, 0.9096], ["Al", 0.4871, 0.7491, 0.4295], ["Ta", 0.7542, 0.4314, 0.1307], ["Ta", 0.3035, 0.8391, 0.8171], ["Al", 0.2076, 0.219, 0.0568], ["Al", 0.3965, 0.5793, 0.2759], ["Al", 0.758, 0.4442, 0.4488], ["Ta", 0.8189, 0.9571, 0.5297], ["O", 0.7684, 0.3685, 0.9751], ["O", 0.852, 0.0964, 0.2061], ["O", 0.7555, 0.5872, 0.0547], ["Ta", 0.0808, 0.4794, 0.4357], ["O", 0.5383, 0.0555, 0.0566], ["O", 0.8876, 0.3398, 0.1698], ["Ta", 0.964, 0.2105, 0.2361], ["O", 0.9214, 0.4218, 0.4552], ["O", 0.3554, 0.6952, 0.8926], ["O", 0.3116, 0.9884, 0.28], ["Al", 0.3496, 0.1284, 0.2965], ["O", 0.093, 0.3333, 0.545], ["O", 0.731, 0.8444, 0.0389], ["O", 0.5898, 0.357, 0.7416], ["O", 0.0139, 0.6001, 0.314], ["O", 0.6245, 0.3479, 0.1759], ["O", 0.4242, 0.9132, 0.9405], ["Ta", 0.7252, 0.6924, 0.9304], ["Ta", 0.5624, 0.8918, 0.062], ["O", 0.2004, 0.3742, 0.0952], ["Ta", 0.8941, 0.3661, 0.8665], ["O", 0.5995, 0.5409, 0.8966], ["O", 0.6555, 0.9493, 0.2254], ["O", 0.3661, 0.4569, 0.9346], ["O", 0.8111, 0.4664, 0.7694], ["Al", 0.661, 0.4985, 0.7573], ["O", 0.4143, 0.3429, 0.5505], ["O", 0.4166, 0.4101, 0.2859], ["O", 0.4617, 0.833, 0.1712], ["O", 0.5225, 0.1018, 0.6183], ["Ta", 0.8976, 0.1017, 0.8029], ["O", 0.5089, 0.5952, 0.3907], ["O", 0.3736, 0.581, 0.5908], ["O", 0.245, 0.4335, 0.4336], ["Al", 0.577, 0.0153, 0.3439], ["O", 0.7078, 0.6702, 0.7577], ["O", 0.6784, 0.0157, 0.4609], ["Al", 0.3263, 0.8454, 0.2477], ["O", 0.7882, 0.6011, 0.4792], ["O", 0.0866, 0.1655, 0.1407], ["Ta", 0.9304, 0.2652, 0.5493], ["O", 0.273, 0.1078, 0.9703], ["O", 0.5644, 0.7439, 0.9619], ["O", 0.0161, 0.453, 0.926], ["O", 0.8235, 0.7614, 0.2652], ["O", 0.3184, 0.2194, 0.175], ["O", 0.9936, 0.7011, 0.0822], ["Al", 0.2323, 0.6103, 0.6509], ["O", 0.2362, 0.7573, 0.6953], ["O", 0.1846, 0.5909, 0.0257], ["O", 0.6219, 0.5335, 0.6095], ["O", 0.9164, 0.2004, 0.9292], ["O", 0.4668, 0.1664, 0.8513], ["Ta", 0.489, 0.4834, 0.5235], ["Ta", 0.1932, 0.4577, 0.9235], ["Ta", 0.4556, 0.591, 0.9697], ["Ta", 0.9908, 0.8336, 0.968], ["O", 0.1788, 0.284, 0.8996], ["O", 0.2577, 0.2194, 0.6608], ["Al", 0.5417, 0.3147, 0.3018], ["Ta", 0.2503, 0.3595, 0.2605], ["O", 0.7791, 0.5054, 0.2855], ["Al", 0.8552, 0.6319, 0.3379], ["O", 0.91, 0.9563, 0.8745], ["Al", 0.2612, 0.2996, 0.527], ["O", 0.6976, 0.9397, 0.6696], ["O", 0.0671, 0.0916, 0.7715], ["O", 0.5073, 0.1561, 0.3198], ["Al", 0.7261, 0.6892, 0.5972], ["O", 0.2408, 0.5424, 0.2478], ["O", 0.5984, 0.7647, 0.5389], ["Ta", 0.5804, 0.1976, 0.7418], ["O", 0.9544, 0.9187, 0.1073], ["O", 0.3584, 0.7285, 0.3441], ["O", 0.0851, 0.3558, 0.2982], ["O", 0.2711, 0.2237, 0.3885], ["O", 0.285, 0.9997, 0.7713], ["O", 0.4495, 0.8651, 0.7052], ["Ta", 0.2147, 0.1465, 0.7962], ["O", 0.8391, 0.8022, 0.5711], ["O", 0.9562, 0.1846, 0.4035], ["O", 0.4876, 0.9123, 0.4292], ["Ta", 0.1211, 0.6471, 0.1684], ["Ta", 0.5515, 0.9326, 0.6012], ["Al", 0.42, 0.0669, 0.9592], ["O", 0.1969, 0.7852, 0.1862], ["O", 0.7754, 0.312, 0.5468], ["O", 0.6113, 0.3899, 0.4177], ["O", 0.1165, 0.5888, 0.5496], ["O", 0.8956, 0.0836, 0.6128], ["O", 0.7271, 0.1432, 0.7909], ["Ta", 0.8274, 0.9194, 0.217]]}, "structure_after_r2scan": {"lattice_angstrom": [[11.464, -0.299, 0.189], [-0.299, 11.447, 0.123], [0.189, 0.123, 11.215]], "sites_fractional": [["O", 0.9336, 0.2714, 0.7168], ["O", 0.8755, 0.9507, 0.3672], ["O", 0.4398, 0.5962, 0.1302], ["O", 0.2163, 0.514, 0.7586], ["O", 0.8843, 0.7344, 0.8946], ["O", 0.1461, 0.8482, 0.9126], ["Al", 0.4634, 0.7356, 0.4591], ["Ta", 0.7579, 0.4292, 0.1301], ["Ta", 0.3029, 0.8391, 0.8196], ["Al", 0.2143, 0.2176, 0.0544], ["Al", 0.3889, 0.5823, 0.2807], ["Al", 0.763, 0.4404, 0.4481], ["Ta", 0.817, 0.9588, 0.5267], ["O", 0.7698, 0.3694, 0.9737], ["O", 0.8459, 0.095, 0.1927], ["O", 0.7537, 0.5874, 0.0598], ["Ta", 0.0909, 0.4853, 0.4247], ["O", 0.5343, 0.0555, 0.0638], ["O", 0.8923, 0.3431, 0.1641], ["Ta", 0.9587, 0.2089, 0.2248], ["O", 0.9287, 0.4282, 0.462], ["O", 0.3544, 0.6961, 0.8921], ["O", 0.3094, 0.9821, 0.2948], ["Al", 0.345, 0.1243, 0.3058], ["O", 0.0928, 0.3358, 0.5395], ["O", 0.7297, 0.8466, 0.0471], ["O", 0.6019, 0.355, 0.7406], ["O", 0.0131, 0.6025, 0.3101], ["O", 0.6282, 0.342, 0.1833], ["O", 0.4238, 0.9132, 0.9438], ["Ta", 0.7246, 0.6937, 0.9333], ["Ta", 0.5599, 0.8943, 0.0654], ["O", 0.2174, 0.3714, 0.0907], ["Ta", 0.8948, 0.365, 0.8579], ["O", 0.6016, 0.5423, 0.903], ["O", 0.648, 0.9477, 0.2287], ["O", 0.3712, 0.4597, 0.9232], ["O", 0.8155, 0.4664, 0.762], ["Al", 0.6666, 0.499, 0.7632], ["O", 0.3988, 0.3682, 0.5727], ["O", 0.418, 0.4108, 0.2843], ["O", 0.4559, 0.83, 0.1747], ["O", 0.5278, 0.0993, 0.6201], ["Ta", 0.8956, 0.0995, 0.8028], ["O", 0.5089, 0.5998, 0.3833], ["O", 0.3869, 0.6217, 0.5713], ["O", 0.2521, 0.4347, 0.4306], ["Al", 0.5699, 0.0127, 0.3484], ["O", 0.7166, 0.6695, 0.7596], ["O", 0.6759, 0.0141, 0.4599], ["Al", 0.324, 0.8412, 0.2591], ["O", 0.7853, 0.5973, 0.4812], ["O", 0.0845, 0.1663, 0.1335], ["Ta", 0.93, 0.2658, 0.541], ["O", 0.2751, 0.1047, 0.9724], ["O", 0.566, 0.7481, 0.9601], ["O", 0.0238, 0.4455, 0.9117], ["O", 0.8193, 0.7583, 0.2647], ["O", 0.3149, 0.2117, 0.1796], ["O", 0.997, 0.7016, 0.0816], ["Al", 0.2418, 0.6194, 0.6412], ["O", 0.2325, 0.7588, 0.6982], ["O", 0.1813, 0.5819, 0.0193], ["O", 0.6126, 0.5435, 0.6215], ["O", 0.9107, 0.2016, 0.9272], ["O", 0.4738, 0.1653, 0.8552], ["Ta", 0.4935, 0.4927, 0.5231], ["Ta", 0.2005, 0.4534, 0.9137], ["Ta", 0.4542, 0.5966, 0.9675], ["Ta", 0.9912, 0.8367, 0.9704], ["O", 0.1868, 0.2801, 0.8971], ["O", 0.2533, 0.2133, 0.6559], ["Al", 0.5363, 0.3158, 0.3088], ["Ta", 0.2529, 0.3535, 0.2597], ["O", 0.7866, 0.4975, 0.2889], ["Al", 0.8564, 0.6317, 0.3369], ["O", 0.9047, 0.9564, 0.879], ["Al", 0.2546, 0.306, 0.5299], ["O", 0.6994, 0.9389, 0.67], ["O", 0.0654, 0.0909, 0.7763], ["O", 0.5022, 0.155, 0.3288], ["Al", 0.7224, 0.6909, 0.5949], ["O", 0.2309, 0.5407, 0.2528], ["O", 0.597, 0.7655, 0.5426], ["Ta", 0.5885, 0.1961, 0.741], ["O", 0.9562, 0.919, 0.1098], ["O", 0.3476, 0.722, 0.3544], ["O", 0.0885, 0.3535, 0.2955], ["O", 0.2724, 0.2245, 0.395], ["O", 0.2883, 0.9997, 0.7694], ["O", 0.4479, 0.8613, 0.7109], ["Ta", 0.2161, 0.1396, 0.7968], ["O", 0.8374, 0.8049, 0.5648], ["O", 0.9507, 0.184, 0.3953], ["O", 0.4791, 0.9059, 0.4408], ["Ta", 0.1229, 0.6455, 0.1616], ["Ta", 0.5538, 0.9311, 0.6025], ["Al", 0.4199, 0.0646, 0.9645], ["O", 0.206, 0.7818, 0.1787], ["O", 0.7732, 0.3027, 0.5329], ["O", 0.6043, 0.3949, 0.4269], ["O", 0.1302, 0.5923, 0.5386], ["O", 0.8984, 0.0834, 0.6104], ["O", 0.7281, 0.1393, 0.7913], ["Ta", 0.8181, 0.9153, 0.2114]]}, "run_times": ["r²SCAN and HSE06 on the channel's crystal in our DFT code (4 atoms): 11 s on 16 vCPUs (Intel Xeon).", "melt, quench and vibrations of the glass with PET-MAD, 6 runs (105 atoms): 1,544 to 1,998 s each on 4 vCPUs (AMD EPYC, Intel Xeon).", "r²SCAN relaxation of the glass in our DFT code, 6 runs (105 atoms): 143 to 488 s each on 16 vCPUs (AMD EPYC).", "levels of the glass in our DFT code, once with HSE06 and twice with dielectric-dependent PBE0, 6 runs (105 atoms): 181 to 343 s each on 16 vCPUs (AMD EPYC).", "melt and quench of the insulator on the channel with PET-MAD, 10 runs (289 atoms): 685 to 1,797 s each on 16 vCPUs (AMD EPYC, Intel Xeon).", "r²SCAN relaxation of the stack in our DFT code, 10 runs (379 atoms): 431 to 645 s each on 16 vCPUs (AMD EPYC, Intel Xeon)."]}